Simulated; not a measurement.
{"formula": "LaTiSbO6", "space_group": "P312", "property": "Seebeck coefficient against doping and temperature", "of": {"carriers": "holes"}, "method": {"name": "Boltzmann equation at a constant relaxation time, on HSE06's bands with spin–orbit coupling", "program": "The DFT code and BoltzTraP2 26.3.1", "known_error": "In our only tests with gaps over 1 eV in r²SCAN, on three oxides and TiCoSb, whose gaps reach 2.2 eV, it fell short of all 14 measured coefficients, typically by a third. Our tests had bands that were fitted to HSE06's levels at fewer k-points."}, "notes": ["Each mass is that of one parabolic band with as many holes and the same conductivity or Seebeck coefficient.", "The values without an axis are for grains of all orientations side by side.", "While one sign of carrier conducts, the coefficient depends on how the relaxation time changes with energy, and not on its length. The second set of values has scattering in proportion to the density of states, which in doped crystals missed measurements by more, nearly always falling short, and sometimes had the wrong sign.", "Doping only moves the Fermi level in the static crystal's bands, which is crude at 10²¹ per cm³. Phonon drag and polarons are left out, and whether the crystal can be so doped or so heated isn't calculated.", "The remaining notes are on the crystal's structure and ground state.", "In a wide-gap oxide of Ti, V, Nb, Ta, Mo or W, the gap in r²SCAN is typically 0 to 15% below the measured edge of absorption, by our tests."], "caution": "Some of these results are doubtful; see the notes after them.", "values": {"net_doping_per_cm3": [1e+18, 1e+19, 1e+20, 1e+21], "seebeck_coefficient_microvolt_per_K": {"300 K": [800, 602, 404, 210], "600 K": [866, 667, 469, 271], "900 K": [900, 702, 504, 306]}, "seebeck_coefficient_with_scattering_by_density_of_states_microvolt_per_K": {"300 K": [761, 562, 366, 188], "600 K": [847, 649, 451, 256], "900 K": [885, 686, 488, 290]}, "seebeck_coefficient_by_axis_microvolt_per_K": {"a": {"300 K": [779, 581, 383, 189], "600 K": [862, 664, 466, 271], "900 K": [911, 713, 515, 318]}, "c": {"300 K": [818, 619, 421, 226], "600 K": [868, 669, 471, 272], "900 K": [893, 695, 496, 297]}}, "conductivity_over_relaxation_time_1e18_per_ohm_m_s": {"300 K": [0.0048, 0.048, 0.47, 4.4], "600 K": [0.0037, 0.037, 0.37, 3.6], "900 K": [0.0032, 0.032, 0.32, 3.1]}, "conductivity_over_relaxation_time_by_axis_1e18_per_ohm_m_s": {"a": {"300 K": [0.0032, 0.032, 0.32, 2.8], "600 K": [0.0022, 0.022, 0.22, 2.1], "900 K": [0.0019, 0.019, 0.19, 1.9]}, "c": {"300 K": [0.0079, 0.079, 0.79, 7.6], "600 K": [0.0067, 0.067, 0.67, 6.6], "900 K": [0.0057, 0.057, 0.57, 5.6]}}, "fermi_level_below_the_valence_band_top_eV": {"300 K": [-0.18, -0.12, -0.06, 0.0], "600 K": [-0.42, -0.3, -0.18, -0.06], "900 K": [-0.67, -0.49, -0.31, -0.13]}, "conductivity_mass_in_electron_masses": {"300 K": [5.9, 5.9, 5.9, 6.4], "600 K": [7.6, 7.6, 7.6, 7.9], "900 K": [8.8, 8.8, 8.8, 9.0]}, "seebeck_mass_in_electron_masses": {"300 K": [11, 11, 11, 10], "600 K": [8.9, 8.9, 8.9, 8.7], "900 K": [7.8, 7.8, 7.8, 7.6]}, "highest_power_factor_over_relaxation_time_1e10_W_per_m_K2_s": {"300 K": 19, "600 K": 26, "900 K": 29}, "doping_at_that_power_factor_per_cm3": {"300 K": 1e+21, "600 K": 1e+21, "900 K": 1e+21}, "seebeck_coefficient_at_that_power_factor_microvolt_per_K": {"300 K": 210, "600 K": 271, "900 K": 306}, "gap_of_these_bands_eV": 4.67}, "structure": {"cell": {"a": 5.225, "c": 5.187}, "sites": [["La", "1a", 0, 0, 0], ["Ti", "1d", "1/3", "2/3", 0.5], ["Sb", "1f", "2/3", "1/3", 0.5], ["O", "6l", 0.0019, 0.3754, 0.289]], "relaxed_in": "r²SCAN", "starting_structure": "a calculated one from the Materials Project"}, "ground_state": {"method": "r²SCAN", "program": "dft", "energy_above_hull_meV_per_atom": 8, "magnetic_order": "none"}, "notes_on_the_results": {"notes": ["The holes are so heavy that they may hop rather than move in bands, which the calculation assumes.", "HSE06's levels were calculated at every k-point. A rough fit to them, from r²SCAN's bands, served only to choose the first of those k-points.", "The bands have a gap of 4.67 eV, against a gap of 3.47 eV in r²SCAN with spin–orbit coupling. HSE06 places f bands only roughly, so these results would be unreliable if the narrow f bands of La lay near a band edge, which this calculation doesn't tell.", "Within 0.3 eV of their top, the valence bands have maxima at a point near k = (0.23, 0, 0) (one valley, in one spin–orbit branch), at M (one valley, in one spin–orbit branch, 0.03 eV lower), at a point near k = (0.37, −0.18, 0.06) (6 valleys, in one spin–orbit branch, 0.10 eV lower), at A (one valley, 0.11 eV lower) and further off at other points. Here k is in the reciprocal axes of the conventional cell. Valleys with a barrier of under 15 meV between them count as one. Where the coupling parts the spins, a valley that is named for a point may lie beside it. Where two bands cross, the interpolation can make the crossing look like a valley.", "The sums count the calculated bands' states within 1.2 eV of the band edges, with BoltzTraP2's limit on the Fermi function's argument (fd._FD_XMAX) set to 60. For the second set, our script finds the mean squared velocity at each energy in bins of 0.005 meV, on up to eight randomly shifted k-meshes.", "BoltzTraP2 interpolated the bands from 105 k-points that symmetry leaves distinct, and misses further points near the edges by about 2 meV. As a check, the sums were repeated with those further points in the interpolation, with other random shifts. That changes the given tables of Seebeck coefficients and conductivities by 2% or less, with a coefficient's size taken as at least 86 μV/K and at most 500.", "The highest power factor is sought among the dopings of 10¹⁷ to 10²¹ per cm³ that give the coefficient the carriers' own sign, and leave the Fermi level within 0.5 eV of the gap. At 300, 600 and 900 K it is still rising at one of those limits.", "The remaining notes are on the crystal's structure and ground state.", "The crystal lies 8 meV per atom above another structure of this formula, one built by analogy with a form of LaTiTaO₆, in space group Pna2_1."]}, "run_times": {"this_property": ["r²SCAN+SOC single point with band energies, 2 runs (9 atoms, 81 k-points): 9 s (bands at 44 k-points) and 23 s (bands at 95 k-points) on 16 vCPUs (AMD EPYC).", "r²SCAN+SOC single point with band energies, 2 runs (9 atoms, 81 k-points): 16 s (bands at 13 k-points) and 24 s (bands at 10 k-points) on 4 vCPUs.", "Gaussian-process model of a hybrid's correction to the bands, 3 runs: 2 s each on 4 vCPUs (Intel Xeon), summing to 6 s.", "HSE06+SOC single point with band energies, 2 runs (9 atoms, 4×4×4 k-mesh, light settings): 3.0 min (bands at 13 k-points) and 3.0 min (bands at 18 k-points) on 16 vCPUs (AMD EPYC).", "HSE06+SOC single point with band energies (9 atoms, 4×4×4 k-mesh, bands at 141 k-points, light settings): 18 min on 16 vCPUs (Intel Xeon).", "BoltzTraP2, band interpolation and Boltzmann transport, 2 runs (9 atoms, 22 bands): 40 s (141 irreducible k-points) and 46 s (105 irreducible k-points) on 4 vCPUs (AMD EPYC).", "BoltzTraP2, band interpolation and search for valleys (9 atoms, 22 bands, 105 irreducible k-points): 3 s on 4 vCPUs (AMD EPYC).", "Together these used 6.7 vCPU-hours."]}}